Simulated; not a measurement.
{"formula": "BaAgP", "space_group": "P6_3/mmc", "property": "Bader charges", "method": {"name": "r²SCAN+rVV10, with Bader's analysis of the density", "program": "our DFT code", "known_error": "In our tests on over 100 crystals, our DFT code's and VASP's mean charges of an element differed by 0.01 e in the median, and by about 0.3 e at most, in perchlorates, where our DFT code's match a calculation with all the electrons."}, "notes": ["A Bader charge is not an oxidation state: in a salt it's usually smaller, and in an alloy it also counts how the atoms share the space.", "Our own script averages the atoms' charges, and gives any maximum of the density on a bond between two like atoms of a non-metal or metalloid to those atoms."], "caution": "The crystal's structure or ground state is in some doubt; see the notes after the results.", "structure": {"cell": {"a": 4.483, "c": 8.865}, "sites": [["Ba", "2a", 0, 0, 0], ["Ag", "2c", "1/3", "2/3", 0.25], ["P", "2d", "1/3", "2/3", 0.75]], "relaxed_in": "r²SCAN+rVV10", "starting_structure": "a measured one from the Crystallography Open Database"}, "values": {"mean_charges_e": {"Ba": 1.34, "Ag": -0.14, "P": -1.19}, "mean_basin_volumes_Å3": {"Ba": 26.1, "Ag": 22.8, "P": 28.2}}, "ground_state": {"method": "r²SCAN+rVV10", "program": "our DFT code", "energy_above_hull_meV_per_atom": 0, "magnetic_order": "none"}, "notes_on_the_results": {"notes": ["The remaining notes are on the crystal's structure and ground state.", "In r²SCAN+rVV10, a gap as narrow as this crystal's is often half the real one, or less."]}, "run_times": {"this_property": ["Our DFT code, r²SCAN+rVV10 single point with Bader charges (6 atoms, 405 k-points): 6 s on 4 vCPUs (AMD EPYC)."]}}